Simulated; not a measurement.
{"material": "amorphous SiO₂/largely crystalline HfO₂ with an oxide layer of 50% Nd and 50% Sc, at 3.6×10¹⁴ cations/cm²", "family": "thinner and thicker dipole layers between amorphous silica and largely crystalline hafnia", "design": {"dopant": "Sc", "codopant": "Nd", "share": 50, "cations": 4}, "added_cations_1e14_per_cm2": {"Nd": 1.81, "Sc": 1.81}, "method": "Learned potentials made this structure. NEP89 quenched the two films, and PET-MAD relaxed them, and then, with every mass set to 25 u, melted the middle of the stack at 5000 K, held it at 3200 K for 4.5 ps, cooled it to 1400 K in 9 ps and then to 100 K, and relaxed it. r²SCAN in our DFT code at 500 eV (PAW, Γ point, dipole correction) then relaxed it for up to 12 steps, towards 0.12 eV/Å. Atoms tagged 0 stayed where the potentials put them, and those tagged 2 moved as one body. The undoped stacks' and crystalline oxides' values were calculated beforehand in our DFT code, with the same PAW files. A threshold shift is the vacuum step of a blank, which is the same stack with a layer of HfO₂, less this stack's. The learned potential is poor for open 4f shells, so it melted La in place of Nd, and only the DFT relaxation tells the two apart. There Nd is trivalent, with its 4f electrons held in the core, so their levels are left out of the gap. The blank's layer has as many cations as this one. What HSE06 adds to the blank is taken from a blank with eight. No cell was tested for whether bonds still join the silica to the hafnia.", "check_against_measurements": "At this dose the method failed its check. With La, Al and Y, mean shifts from the blank were 0.165 V off, where predicting no shift gives 0.166, though the three came out in the measured order. From the stack with no layer, which wasn't the check's zero, they were 0.05 V off. The measured values were interpolated or scaled from other doses, and the other elements and quantities are unchecked at this one. No measured shift was compared for Nd. Measured with Sc alone, in other stacks: −0.05 V for a whole film of its oxide, with fixed charge taken out (Adachi et al., ECS Transactions 11(4), 157, 2007).", "limits": "There is no silicon channel, gate metal or fixed charge, and the layer was put at the interface by hand. The potentials have no explicit long-range electrostatics. PET-MAD's energies favour large dipoles more than r²SCAN's do, so it probably exaggerates differences between layers. The slab's free faces can set its gap. The melt's height is fixed by an assumed volume for each oxide, which the added thickness mostly repeats.", "note": "This is one small glass. Its step scatters from glass to glass by 0.6 to 1.2 V, depending on the layer, so only the mean of many is a prediction. A state's shares are as our DFT code divides it among the atoms, and another division would give other shares.", "caution": "Some of these results are doubtful; see the notes after them.", "zero_of_the_shifts": "The blank only adds HfO₂ to HfO₂, which should shift nothing, yet its vacuum step lies 0.21 ± 0.05 V from that of the stack with no layer, for an unknown cause. So the zero of these shifts is unsure by about that much, and those from the blank were mostly more negative than the measured ones.", "threshold_shift_of_all_cells_V": {"mean": -0.239, "standard_error": 0.07, "cells": 127, "mean_from_the_stack_with_no_layer": -0.028}, "r2SCAN": {"vacuum_step_hafnia_less_silica_eV": -0.559, "slab_gap_eV": 3.973, "highest_filled_state_shares": {"O": 0.95, "Si": 0.0, "Hf": 0.05, "Nd": 0.0, "Sc": 0.0}, "lowest_empty_state_shares": {"O": 0.23, "Si": 0.01, "Hf": 0.06, "Nd": 0.04, "Sc": 0.66}, "threshold_shift_V": -1.039, "largest_force_left_eV_per_angstrom": 0.105, "dopants": {"Nd": {"effective_coordination_number": 5.0, "oxygen_bond_angstrom": 2.381, "share_of_its_oxygens_on_Si": 0.64, "share_of_its_oxygens_on_Hf": 0.55}, "Sc": {"effective_coordination_number": 4.3, "oxygen_bond_angstrom": 2.037, "share_of_its_oxygens_on_Si": 0.56, "share_of_its_oxygens_on_Hf": 0.78}}, "Si_O_Si_bridges": 42, "oxygens_on_one_Si": 12, "O_O_bonds": 0}, "structure_from_the_learned_potentials": {"cell_angstrom": [10.5, 10.5, 28.0], "elements": "O O Si O O Si O Si Si O O O Si O O O O O O O O O O Si O O O O O Si Si O Si Si O O O O Si O O O O Si Si O Si Si Si O O Si Si O Si O O O Si O O O Si O Si O O Si O O O Si O O Hf O O O Hf O Hf O O O O O O Hf O O Hf O O O O O Hf O Hf O Hf O Hf O Hf Hf O Hf Hf Hf O Hf O O Hf O O Hf O Hf O Hf O O O O O O O O Hf Hf O Hf O O O O Hf O Hf O O O O O O Nd Nd O Sc O Sc O", "tags": "1011100100000111101111000110011001011110001000101000001011010010000110101212212112111221121111211222112222122221212121221122122111121112222112121111111111", "positions_angstrom": [[6.584, 7.059, 11.201], [4.267, 9.809, 8.843], [2.119, 1.441, 11.66], [10.434, 3.363, 13.733], [2.194, 0.049, 12.531], [1.011, 0.326, 6.796], [6.202, 9.382, 6.923], [8.343, 8.661, 13.157], [4.406, 6.244, 7.265], [1.91, 1.123, 5.694], [3.037, 5.492, 7.655], [6.726, 3.792, 5.235], [10.164, 8.204, 6.683], [1.169, 6.489, 9.987], [8.303, 6.476, 17.871], [1.799, 7.888, 12.804], [8.632, 3.128, 11.67], [7.624, 4.59, 7.653], [2.377, 9.007, 10.448], [6.959, 9.311, 13.97], [0.605, 1.981, 11.593], [2.704, 1.057, 10.19], [8.337, 10.475, 7.913], [10.288, 6.881, 9.225], [7.386, 8.302, 8.962], [1.871, 4.0, 9.396], [8.191, 9.047, 11.592], [5.408, 3.419, 7.517], [9.9, 5.67, 8.219], [2.648, 9.048, 12.051], [6.98, 8.766, 15.554], [10.489, 1.35, 7.501], [3.357, 1.663, 6.221], [1.574, 5.036, 10.622], [8.288, 2.269, 6.581], [0.204, 4.57, 11.377], [2.789, 5.0, 11.665], [0.188, 4.3, 19.1], [7.748, 7.886, 10.484], [9.252, 4.658, 5.731], [2.946, 2.609, 7.502], [0.332, 9.541, 6.07], [4.903, 5.712, 13.3], [2.288, 4.052, 7.83], [7.985, 3.82, 6.263], [8.599, 2.178, 9.217], [7.634, 2.483, 10.49], [4.647, 9.438, 7.302], [2.778, 10.162, 9.367], [0.233, 6.815, 6.048], [1.908, 10.267, 8.02], [6.268, 4.406, 8.506], [8.918, 1.454, 7.82], [4.84, 5.424, 5.899], [10.23, 3.24, 12.161], [10.433, 8.205, 8.297], [3.269, 7.582, 14.997], [6.682, 3.842, 9.996], [7.622, 9.087, 7.576], [9.108, 6.986, 10.334], [4.16, 0.255, 6.449], [5.475, 5.844, 8.473], [10.045, 8.982, 15.39], [4.175, 7.852, 7.055], [10.364, 5.351, 6.686], [8.543, 8.26, 6.524], [1.026, 4.237, 6.829], [1.834, 7.165, 14.252], [4.211, 8.922, 12.493], [4.233, 2.712, 5.305], [9.59, 9.459, 13.888], [5.255, 3.833, 5.92], [5.459, 3.171, 13.813], [6.676, 0.833, 22.705], [6.353, 2.604, 18.621], [6.68, 4.333, 22.715], [1.425, 0.831, 22.705], [5.468, 2.402, 16.792], [2.721, 9.574, 22.336], [0.659, 7.812, 15.194], [6.416, 6.023, 18.491], [9.446, 2.581, 20.946], [5.508, 0.814, 19.098], [5.83, 7.86, 19.106], [7.869, 4.554, 14.356], [9.118, 7.833, 22.757], [6.724, 6.08, 20.753], [6.784, 3.144, 15.374], [5.609, 4.322, 19.182], [6.721, 9.583, 20.748], [10.375, 6.037, 18.181], [0.198, 0.898, 19.057], [3.031, 3.276, 17.844], [2.886, 8.665, 18.078], [6.726, 2.59, 20.751], [0.324, 2.618, 16.817], [9.234, 1.309, 17.178], [1.473, 6.077, 20.753], [2.723, 2.577, 22.339], [6.677, 7.834, 22.706], [6.546, 9.686, 18.621], [6.661, 1.462, 11.179], [7.973, 9.58, 22.331], [4.193, 9.576, 20.946], [0.059, 0.831, 21.231], [7.974, 2.579, 22.335], [4.795, 6.155, 17.398], [7.974, 6.08, 22.338], [2.722, 6.075, 22.34], [0.058, 7.83, 21.232], [3.866, 7.827, 22.763], [3.532, 1.879, 16.369], [3.871, 4.325, 22.765], [8.274, 10.37, 18.21], [5.307, 7.827, 21.235], [0.208, 7.915, 18.955], [4.196, 6.078, 20.952], [8.137, 6.02, 15.697], [1.425, 7.827, 22.708], [0.062, 4.33, 21.236], [1.669, 5.954, 17.304], [1.256, 9.68, 18.486], [9.118, 0.828, 22.756], [9.445, 9.581, 20.94], [4.252, 0.699, 14.935], [3.866, 0.822, 22.758], [1.476, 2.587, 20.752], [0.03, 9.994, 16.545], [9.95, 5.408, 16.192], [3.218, 2.407, 12.354], [3.509, 4.191, 13.377], [5.312, 4.33, 21.239], [8.568, 8.348, 15.916], [1.407, 2.632, 18.577], [2.353, 0.801, 17.659], [4.198, 2.58, 20.952], [1.472, 9.578, 20.749], [9.121, 4.328, 22.759], [5.307, 0.828, 21.233], [6.916, 4.716, 16.691], [3.201, 7.078, 17.038], [1.429, 4.33, 22.713], [6.327, 7.289, 15.365], [9.446, 6.08, 20.949], [1.882, 5.556, 14.217], [6.172, 9.573, 16.624], [2.73, 3.248, 15.046], [5.113, 0.83, 12.951], [7.092, 5.173, 12.301], [8.089, 1.667, 15.571], [4.975, 7.55, 13.778], [8.203, 2.674, 18.163], [0.79, 4.032, 15.363], [8.334, 7.077, 13.522]]}, "structure_after_r2SCAN": {"cell_angstrom": [10.5, 10.5, 28.0], "elements": "O O Si O O Si O Si Si O O O Si O O O O O O O O O O Si O O O O O Si Si O Si Si O O O O Si O O O O Si Si O Si Si Si O O Si Si O Si O O O Si O O O Si O Si O O Si O O O Si O O Hf O O O Hf O Hf O O O O O O Hf O O Hf O O O O O Hf O Hf O Hf O Hf O Hf Hf O Hf Hf Hf O Hf O O Hf O O Hf O Hf O Hf O O O O O O O O Hf Hf O Hf O O O O Hf O Hf O O O O O O Nd Nd O Sc O Sc O", "tags": "1011100100000111101111000110011001011110001000101000001011010010000110101212212112111221121111211222112222122221212121221122122111121112222112121111111111", "positions_angstrom": [[6.571, 7.22, 11.259], [4.267, 9.809, 8.843], [2.1, 1.555, 11.573], [10.433, 3.441, 13.655], [2.167, 0.185, 12.469], [1.011, 0.326, 6.796], [6.202, 9.382, 6.923], [8.407, 8.856, 13.014], [4.406, 6.244, 7.265], [1.91, 1.123, 5.694], [3.037, 5.492, 7.655], [6.726, 3.792, 5.235], [10.164, 8.204, 6.683], [1.199, 6.541, 9.927], [8.285, 6.761, 17.616], [1.759, 8.022, 12.682], [8.624, 3.234, 11.617], [7.624, 4.59, 7.653], [2.328, 9.086, 10.404], [7.009, 9.539, 13.755], [0.581, 2.072, 11.477], [2.739, 1.126, 10.131], [8.337, 10.475, 7.913], [10.288, 6.881, 9.225], [7.386, 8.302, 8.962], [1.868, 4.005, 9.387], [8.309, 9.163, 11.43], [5.408, 3.419, 7.517], [9.9, 5.67, 8.219], [2.621, 9.189, 11.991], [7.012, 9.037, 15.355], [10.489, 1.35, 7.501], [3.357, 1.663, 6.221], [1.598, 5.1, 10.569], [8.288, 2.269, 6.581], [0.237, 4.655, 11.335], [2.86, 5.131, 11.543], [0.146, 4.628, 18.852], [7.772, 7.932, 10.477], [9.252, 4.658, 5.731], [2.946, 2.609, 7.502], [0.332, 9.541, 6.07], [4.947, 5.852, 13.216], [2.288, 4.052, 7.83], [7.985, 3.82, 6.263], [8.599, 2.178, 9.217], [7.646, 2.506, 10.487], [4.647, 9.438, 7.302], [2.787, 10.212, 9.346], [0.233, 6.815, 6.048], [1.908, 10.267, 8.02], [6.268, 4.406, 8.506], [8.918, 1.454, 7.82], [4.84, 5.424, 5.899], [10.224, 3.326, 12.094], [10.433, 8.205, 8.297], [3.283, 7.773, 14.811], [6.674, 3.864, 9.998], [7.622, 9.087, 7.576], [9.08, 6.944, 10.315], [4.16, 0.255, 6.449], [5.475, 5.844, 8.473], [10.08, 9.24, 15.212], [4.175, 7.852, 7.055], [10.364, 5.351, 6.686], [8.543, 8.26, 6.524], [1.026, 4.237, 6.829], [1.827, 7.334, 14.138], [4.197, 9.114, 12.39], [4.233, 2.712, 5.305], [9.658, 9.685, 13.695], [5.255, 3.833, 5.92], [5.531, 3.326, 13.529], [6.625, 1.196, 22.45], [6.329, 2.971, 18.374], [6.628, 4.695, 22.46], [1.374, 1.194, 22.45], [5.461, 2.695, 16.554], [2.67, 9.936, 22.081], [0.671, 8.035, 15.07], [6.393, 6.369, 18.239], [9.396, 2.943, 20.69], [5.478, 1.177, 18.834], [5.777, 8.206, 18.844], [7.907, 4.748, 14.144], [9.067, 8.195, 22.502], [6.674, 6.442, 20.498], [6.818, 3.346, 15.157], [5.582, 4.685, 18.934], [6.67, 9.945, 20.492], [10.356, 6.361, 17.951], [0.127, 1.228, 18.813], [3.002, 3.608, 17.608], [2.855, 8.988, 17.876], [6.674, 2.952, 20.496], [0.308, 2.88, 16.618], [9.231, 1.566, 16.997], [1.422, 6.44, 20.498], [2.672, 2.939, 22.084], [6.626, 8.197, 22.451], [6.501, 10.031, 18.37], [6.678, 1.478, 11.156], [7.922, 9.942, 22.076], [4.142, 9.938, 20.69], [0.008, 1.193, 20.976], [7.923, 2.941, 22.08], [4.79, 6.457, 17.127], [7.922, 6.442, 22.083], [2.671, 6.437, 22.085], [0.007, 8.192, 20.977], [3.816, 8.189, 22.508], [3.534, 2.118, 16.222], [3.82, 4.688, 22.51], [8.267, 10.597, 17.967], [5.256, 8.19, 20.98], [0.152, 8.251, 18.72], [4.145, 6.44, 20.697], [8.15, 6.252, 15.465], [1.374, 8.189, 22.453], [0.011, 4.693, 20.98], [1.658, 6.267, 17.096], [1.227, 9.995, 18.285], [9.067, 1.19, 22.501], [9.394, 9.944, 20.685], [4.22, 0.914, 14.816], [3.815, 1.184, 22.503], [1.425, 2.949, 20.497], [0.078, 10.286, 16.326], [9.958, 5.66, 15.983], [3.208, 2.529, 12.237], [3.55, 4.336, 13.252], [5.261, 4.692, 20.984], [8.595, 8.65, 15.733], [1.392, 2.955, 18.361], [2.354, 1.118, 17.549], [4.147, 2.942, 20.697], [1.42, 9.94, 20.494], [9.07, 4.691, 22.504], [5.256, 1.19, 20.978], [6.915, 4.953, 16.45], [3.189, 7.388, 16.862], [1.378, 4.692, 22.458], [6.365, 7.552, 15.194], [9.395, 6.442, 20.694], [1.873, 5.733, 14.06], [6.168, 9.872, 16.374], [2.743, 3.445, 14.872], [5.017, 0.982, 12.803], [7.004, 5.216, 12.172], [8.098, 1.871, 15.36], [5.035, 7.708, 13.603], [8.176, 2.946, 17.915], [0.799, 4.265, 15.212], [8.395, 7.279, 13.409]]}, "notes_on_the_results": {"known_limit": "Where our DFT code holds a lanthanide's 4f shell in the core, it uses pslibrary's PAW files with an added f projector. That projector was set by agreement with VASP, so a repeat in VASP isn't wholly independent. "}, "run_times": ["melt and quench of 2 cells with the learned potential PET-MAD, 64 runs (154 atoms): 2,997 to 4,966 s each on 4 vCPUs (AMD EPYC, Intel Xeon).", "r²SCAN relaxation in our DFT code, 128 runs (154 atoms): 98 to 805 s each on 16 vCPUs (AMD EPYC, Intel Xeon).", "HSE06 single point in our DFT code, 4 runs (154 atoms): 372 to 585 s each on 16 vCPUs (AMD EPYC)."]}